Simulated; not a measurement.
{"formula": "FeGa3", "space_group": "P4_2/mnm", "property": "the gap in a hybrid made for molecules, with unscreened exchange at long range", "method": {"name": "a long-range corrected hybrid, starting from the crystal as relaxed in r²SCAN", "program": "dft", "settings": {"hybrid": "CAM-B3LYP"}, "run_in": "CAM-B3LYP", "as_run": ["The DFT code calculated the crystal as relaxed in r²SCAN, with no atom moved, in CAM-B3LYP, which has 19% exact exchange at short range and 65% at long range, with parameters fitted to molecules."], "in_general": "CAM-B3LYP (Yanai et al., 2004) and LC-ωPBE (Vydrov and Scuseria, 2006) lack a crystal's screening. Spin–orbit coupling and zero-point motion are left out. Allowing for those, in our tests CAM-B3LYP's gaps were 1 to 3 eV too wide in semiconductors and main-group oxides, and LC-ωPBE's 4 to 5, reaching 5 and 7 with partly filled d shells. CAM-B3LYP was within about 1 eV in alkali halides and alkaline-earth fluorides. The DFT code gives the levels and the moments. Our own scripts find the band edges, taking levels between the k-mesh's points from a like hybrid of shorter range."}, "notes": ["The DFT code calculated the crystal as relaxed in r²SCAN, with no atom moved, in CAM-B3LYP, which has 19% exact exchange at short range and 65% at long range, with parameters fitted to molecules."], "values": {"band_gap_by_CAM-B3LYP_in_eV": 3.27}, "structure": {"cell": {"a": 6.185, "c": 6.495}, "sites": [["Fe", "4f", 0.157, 0.157, 0], ["Ga", "4c", 0, 0.5, 0], ["Ga", "8j", 0.3447, 0.3447, 0.2637]], "relaxed_in": "r²SCAN", "starting_structure": "a measured one from the Crystallography Open Database"}, "notes_on_the_results": {"notes": ["Band gap (CAM-B3LYP): 3.27 eV, indirect, from A to Γ. The least direct gap is 3.88 eV, at a point near k = (0.5, 0.17, 0.5). r²SCAN's own gap is 0.61 eV, from A to a point near k = (0, 0, 0.39), and its least direct gap is 0.89 eV. Here k is in the reciprocal axes of the conventional cell."]}, "run_times": {"this_calculation": ["CAM-B3LYP single point (16 atoms, 54 k-points): 47 s on 16 vCPUs (AMD EPYC).", "The DFT code, double-range-separated hybrid single point with band energies (16 atoms, 54 k-points, bands at 6 k-points): 3.5 min on 16 vCPUs (Intel Xeon).", "Together these used 69 vCPU-minutes."]}}